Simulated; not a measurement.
{"step": "SiH4* → SiH3* + H*", "covered_by": "Nb*, 26 in the cell, or 16.9 a nm²", "face": "NbSi₂(10-12)", "about": "Part of a network of reactions for the thermal atomic layer deposition of NbSi2 on itself. The slab was cut from the crystal at rev-vdW-DF2's lattice (a = 4.810, c = 6.607 Å), and is 7.6 Å thick, with its lowest 52% of atoms held and Si outermost. In rev-vdW-DF2 it had the lowest surface energy, by only 1 to 3%, of 24 endings of 6 low-index faces that aren't polar, each in its smallest cell, at chemical potentials midway between those of the film's equilibria with its two neighbouring solids. In rev-vdW-DF2's tests of this slab with Cl, CO and an adatom, a finer k-mesh than the energies' moved an energy of adsorption by up to 0.006 eV (0.5%), a wider cell (where the site was the same) by 0.01 eV (1.0%), and more held layers by 0.03 eV (2.5%), where the percentages are of those energies' mean size.", "method": "Plane-wave PAW DFT in our DFT code. rev-vdW-DF2 made the structures and vibrations, from starts that learned potentials proposed, and r²SCAN+rVV10, optB88-vdW and RPBE are single points on those structures. optB88-vdW is close kin to rev-vdW-DF2, so their agreement shows little. RPBE has no dispersion, so it binds large fragments too weakly, to the slab and to each other. A star marks what is adsorbed. Energies are electronic, with no zero-point energy unless they say so. PET-MAD ran with D3 dispersion. The slab is Nb27Si60, with its lowest 45 atoms held, in a cell of 1.53 nm² by 27.5 Å, with a dipole correction. Its k-mesh is 2×2 shifted for structures and 3×3 shifted for energies, which are extrapolated from a Gaussian smearing of 0.2 eV. Each energy had a search for lower electronic states. rev-vdW-DF2's also tested for a magnet, and the other methods have spin only where it found one. In a bond or a structure the slab's atoms are marked (s) and the layer's (l), and z is from the slab's highest atom under the layer alone. Atoms count as bonded within 1.22 times the sum of their covalent radii plus 0.1 Å, and hollows of different stacking aren't told apart. Wavenumbers are with the slab held still, so by the reduced mass the stretch of a bond to one of its atoms is too low, by up to about half where that atom is much the lighter. The layer is held still too, so the stretch of a heavy atom's bond to one of its light atoms can be several times too low. The layer serves as the surface. Its atoms stay near their places in the lowest arrangement found in which all touch the slab, and none of the slab's moves by over about 1.8 Å. Each energy is taken against that layer alone. Whatever the equation names is added to the whole layer. Whether such a layer would form, or last at a process's temperature, isn't tested here. Each reactant and product is at its lowest found, in a cell of its own with the whole layer.", "the_layer_alone_in_rev-vdW-DF2": {"copies_by_their_bonds": {"Nb to 1 Si": 9, "Nb to 1 Nb and 2 Si": 4, "Nb to 2 Nb and 5 Si": 3, "Nb to 1 Nb and 3 Si": 3, "Nb to 3 Nb and 4 Si": 3, "Nb to 2 Nb and 3 Si": 2, "Nb to 1 Nb and 1 Si": 1, "Nb to 2 Nb and 4 Si": 1}, "contacts_of_bonding_length_between_copies": {"Nb–Nb": 82}, "it_rebuilds_the_face": "It moves atoms of the slab by up to about 1.8 Å."}, "search": "The learned potential PET-MAD began 18 scans and 40 guesses with the bonds half made, and refined the lowest. DFT tried 3 of its lowest paths, and a lower one may exist. Moves between sites are taken to be faster than the step.", "known_errors": ["Against 15 barriers of small molecules on Ru, Rh, Ir and NiAl, derived from measurements (three are those of functionals that match molecular beams, one of them RPBE), the mean absolute error was 0.41 eV (46% of the mean size) in rev-vdW-DF2, 0.50 (55%) in r²SCAN+rVV10, 0.35 (39%) in optB88-vdW and 0.16 (18%) in RPBE. On average rev-vdW-DF2 put the 7 from the gas 0.56 eV (77%) too low, the 5 splittings on the surface 0.29 eV (31%) too low and the 3 recombinations 0.28 eV (22%) too high. In rev-vdW-DF2, 29 differences between them of over 0.2 eV (0.87 on average) were 58% off, and 86% had the right sign. So rev-vdW-DF2 missed our pass mark (0.2 eV and 25%, with differences under 50% off and 85% right in sign). RPBE met it. Trends between faces are barely tested. No measured case had a halogen, a precursor or a large ligand, or was on Mo or a silicide.", "That check is of clean faces. Among spectators only two values were checked, water's binding among O on Ru and CO's barrier to burning among O on Rh (with 0.44 of a layer, against the measured 0.5), and the mean absolute error was 0.18 eV (20% of the mean size) in rev-vdW-DF2, 0.33 (37%) in r²SCAN+rVV10, 0.18 (21%) in optB88-vdW and 0.27 (30%) in RPBE. These are too few for a pass.", "A lower arrangement may exist. A fragment that is no step's reactant has seldom had such a start.", "Of 161 random states and tops on covered faces, a search twice as long from another seed found one lower by over 0.1 eV for 29 (18%), by 1.12 eV at most, and only a higher one for 25. It found one for 1 of the 2 that had none.", "In 14 random cases with no spin in the narrower cells, VASP's r²SCAN+rVV10 gave the saddles' heights over their two ends within 0.008 eV of this program's on average (1.0% of their mean size), and 0.04 eV at worst."], "outcome": "The top is a saddle that was converged on DFT's forces, with a negative curvature along its mode. DFT relaxations from its two sides gave the structures before and after it. Those could stop at 0.05 eV/Å, so either may be a shelf and no true minimum.", "top_above_the_reactants_eV": {"covered": {"rev-vdW-DF2": 0.01, "r²SCAN+rVV10": 0.02, "optB88-vdW": 0.01, "RPBE": 0.0, "range": "0.02 eV, of values near zero (0.01 eV without RPBE)"}}, "top_above_the_free_molecule_eV": {"covered": {"rev-vdW-DF2": -2.31, "r²SCAN+rVV10": -2.54, "optB88-vdW": -2.18, "RPBE": -1.81, "range": "0.73 eV, 33% of their mean size (0.36 eV without RPBE)", "signs": "agree"}, "clean": {"rev-vdW-DF2": -0.82, "r²SCAN+rVV10": -0.87, "optB88-vdW": -0.64, "RPBE": -0.18}}, "top_above_the_products_eV": {"covered": {"rev-vdW-DF2": 0.76, "r²SCAN+rVV10": 0.94, "optB88-vdW": 0.72, "RPBE": 0.7, "range": "0.24 eV, 31% of their mean size (0.22 eV without RPBE)"}, "clean": {"rev-vdW-DF2": 0.54, "r²SCAN+rVV10": 0.65, "optB88-vdW": 0.64, "RPBE": 0.54}}, "reaction_energy_eV": {"covered": {"rev-vdW-DF2": -0.75, "r²SCAN+rVV10": -0.92, "optB88-vdW": -0.71, "RPBE": -0.69, "range": "0.23 eV, 30% of their mean size (0.21 eV without RPBE)", "signs": "agree"}}, "rise_of_the_top_from_the_clean_face_eV": {"rev-vdW-DF2": -1.49, "r²SCAN+rVV10": -1.67, "optB88-vdW": -1.55, "RPBE": -1.63, "range": "0.18 eV, 11% of their mean size (0.18 eV without RPBE)", "signs": "agree"}, "rates": {"about": "By transition-state theory, at kT/h over the highest in free energy of the top and the two sides, with no tunnelling, diffusion or count of equivalent paths. Where two fragments meet, a constant is per site, and is to be multiplied by both coverages. The adsorbate's atoms vibrate harmonically on a rigid slab, with imaginary modes and those under 50 cm⁻¹ raised to that, which understates the entropy of what is loosely bound. They leave out the layer's own vibrations and the entropy of its arrangements.", "°C": [200, 300, 400], "forward": {"rev-vdW-DF2_zero_point_change_to_the_top_eV": -0.02, "rev-vdW-DF2_prefactor_over_the_top_at_300_°C_per_s": "5.8e+12", "log10_rate_constant_per_s": {"rev-vdW-DF2": [12.9, 12.9, 12.9], "r²SCAN+rVV10": [12.8, 12.8, 12.8], "optB88-vdW": [12.9, 12.9, 12.9], "RPBE": [12.9, 12.9, 12.9], "range": [0.1, 0.1, 0.1], "range_without_RPBE": [0.1, 0.1, 0.1]}}, "backward": {"rev-vdW-DF2_zero_point_change_to_the_top_eV": -0.05, "rev-vdW-DF2_prefactor_over_the_top_at_300_°C_per_s": "8.9e+12", "log10_rate_constant_per_s": {"rev-vdW-DF2": [5.3, 6.7, 7.7], "r²SCAN+rVV10": [3.4, 5.1, 6.3], "optB88-vdW": [5.7, 7.0, 8.0], "RPBE": [6.0, 7.3, 8.1], "range": [2.6, 2.2, 1.8], "range_without_RPBE": [2.3, 1.9, 1.7]}}, "from_the_gas": {"about": "Of an ideal gas that is trapped at every collision, and then either leaves or takes this step, on 15 sites a nm².", "collisions_per_site_and_s_at_10_Pa": [14000.0, 13000.0, 12000.0], "log10_chance_per_collision": {"rev-vdW-DF2": [0.0, 0.0, 0.0], "r²SCAN+rVV10": [0.0, 0.0, 0.0], "optB88-vdW": [0.0, 0.0, 0.0], "RPBE": [0.0, 0.0, 0.0], "range": [0.0, 0.0, 0.0], "range_without_RPBE": [0.0, 0.0, 0.0]}}}, "in_rev-vdW-DF2": {"apart": {"SiH4*": "Si to 4 Nb; H to 2 Nb (×3)", "H*": "H to 3 Nb", "SiH3*": "Si to 4 Nb; H to 2 Nb (×2)"}, "along_the_path": {"before": {"eV_against_the_top_on_the_structures_mesh": 0.0, "parting_Si1–H4_Å": 1.8, "bonded": "Si to 4 Nb; H to 2 Nb (×3)"}, "top": {"eV_against_the_top_on_the_structures_mesh": 0.0, "parting_Si1–H4_Å": 1.9, "bonded": "Si to 4 Nb; H to 2 Nb (×3)"}, "after": {"eV_against_the_top_on_the_structures_mesh": -0.46, "parting_Si1–H4_Å": 3.0, "bonded": "Si to 4 Nb; H to 2 Nb (×2); H to 3 Nb"}}, "at_the_top": {"bonds_to_the_slab_Å": {"Si1–Nb(l)": [2.53, 2.66, 2.7, 2.96], "H2–Nb(l)": [2.01, 2.15], "H3–Nb(l)": [2.04, 2.08], "H4–Nb(l)": [1.97, 2.09]}, "own_bonds_Å": {"Si1–H2": 1.78, "Si1–H3": 1.79, "Si1–H4": 1.9, "Si1–H5": 1.5}, "bader_charge_e": -1.27, "bader_charges_e": {"Si1": 1.03, "H2": -0.56, "H3": -0.59, "H4": -0.52, "H5": -0.63}, "work_function_eV": {"the_layer_alone": 4.15, "with_it": 4.2}, "wavenumbers_cm-1": "144i 192 263 309 450 530 656 817 868 903 1050 1084 1167 1197 2102", "structure_Å": "Si1 0.00 0.00 3.61; H2 0.23 -1.67 3.03; H3 1.66 0.06 2.93; H4 -0.04 1.89 3.38; H5 0.57 -0.13 4.99; Nb(l) -1.40 1.40 2.04; Nb(l) -1.52 -1.52 2.05; Nb(l) 1.62 1.97 2.11; Nb(l) 0.95 -0.77 1.21"}}, "doubts": ["Some of these results are doubtful; see the notes after them."], "notes_on_the_results": {"doubts": ["SiH4* moves distant atoms of the slab or the layer by up to 1.12 Å, so its energy may include a change of the face itself.", "In rev-vdW-DF2 2 of 6 starts of SiH4* didn't stay as they were. The lowest of those became SiH3* + H*, 0.48 eV below the given state, which may be short-lived.", "On PET-MAD 26 of 32 starts of SiH4* broke up, so it may split as it lands. Its state is only the lowest that stayed whole.", "H* moves an atom of the slab or the layer by 1.6 Å, so it doesn't simply lie on the face as that was cut.", "In rev-vdW-DF2 2 of 5 starts of H* didn't stay as they were. The lowest of those moved an atom of the surface by 1.6 Å, 0.04 eV above the given state.", "SiH3* moves distant atoms of the slab or the layer by up to 1.1 Å, so its energy may include a change of the face itself.", "In rev-vdW-DF2 2 of 3 starts of SiH3* didn't stay as they were. The lowest of those became SiH2* + H*, 0.67 eV below the given state, which may be short-lived.", "The top moves distant atoms of the slab or the layer by up to 1.12 Å, so its energy may include a change of the face itself.", "The top is taken against the reactant's rearranged layer too.", "The layer itself may not last. In rev-vdW-DF2 a structure of it in which one of the slab's atoms left its site lay 1.15 eV lower, and was set aside."]}, "run_times": ["a search for a fragment's layers with the learned potential PET-MAD (117 atoms): 2,998 s on 16 vCPUs (AMD EPYC).", "anneals by molecular dynamics, and relaxations with a learned potential, and not DFT (113 atoms): 100 s on one shared H100.", "relaxations with a learned potential, and not DFT (113 atoms): 2 s on one shared H100.", "rev-vdW-DF2 relaxation of a slab in our DFT code, 5 runs (113 atoms): 235 to 386 s each on 16 vCPUs (AMD EPYC).", "rev-vdW-DF2 single point on a slab in our DFT code, with a search for lower electronic states, 6 runs (113 to 118 atoms): 101 to 1,297 s each on 16 vCPUs (AMD EPYC, Intel Xeon).", "a search for a fragment's poses with the learned potential PET-MAD (118 atoms): 1,110 s on 16 vCPUs (Intel Xeon).", "a search for a step's saddles with the learned potential PET-MAD (118 atoms): 1,195 s on 16 vCPUs (AMD EPYC).", "rev-vdW-DF2 search for a saddle and its ends in our DFT code, with the learned potential PET-MAD choosing the steps (118 atoms): 2,823 s on 16 vCPUs (Intel Xeon).", "r²SCAN+rVV10 single point on a slab in our DFT code, with a search for lower electronic states, 3 runs (113 to 118 atoms): 300 to 481 s each on 16 vCPUs (AMD EPYC, Intel Xeon).", "optB88-vdW single point on a slab in our DFT code, with a search for lower electronic states, 3 runs (113 to 118 atoms): 86 to 182 s each on 16 vCPUs (AMD EPYC, Intel Xeon).", "RPBE single point on a slab in our DFT code, with a search for lower electronic states, 3 runs (113 to 118 atoms): 103 to 140 s each on 16 vCPUs (Intel Xeon).", "rev-vdW-DF2 force constants of an adsorbate by finite differences in our DFT code (118 atoms): 1,600 s on 16 vCPUs (Intel Xeon)."]}